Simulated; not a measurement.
{"formula": "Gd2YMg3Pd2Au", "space_group": "Amm2", "property": "plasma frequency and Fermi velocity", "method": {"name": "r²SCAN", "program": "The DFT code and BoltzTraP2 26.3.1", "known_error": "In our tests on 28 metals, its plasma frequencies missed the measured ones by 13% in the median and were mostly too high, most of all in the magnets Fe and FeSn, at 1.7 and 2.6 times the measured."}, "notes": ["BoltzTraP2 interpolated the bands from 4426 irreducible k-points. The sums over the Fermi surface are at 300 K, without spin–orbit coupling. The plasma frequency is Drude's, unscreened. All electrons are taken to have one mean free path λ, which isn't calculated. Correlations that make electrons heavier are left out.", "These are the figures of the magnetic order that is given, and can change much with that order.", "The remaining notes are on the crystal's structure and ground state.", "r²SCAN can choose the wrong magnetic order in a metal."], "structure": {"cell": {"a": 4.084, "b": 13.042, "c": 7.501}, "sites": [["Gd", "4d", 0, 0.2075, 0], ["Y", "2a", 0, 0, 0.3779], ["Mg", "2b", 0.5, 0, 0.0402], ["Mg", "4e", 0.5, 0.1228, 0.668], ["Pd", "4e", 0.5, 0.1662, 0.2925], ["Au", "2a", 0, 0, 0.7917]], "relaxed_in": "r²SCAN", "starting_structure": "a calculated one from the Open Quantum Materials Database"}, "values": {"plasma_frequency_eV": 2.46, "rms_fermi_velocity_1e5_m_per_s": 2.69, "resistivity_times_mean_free_path_1e-16_ohm_m2": 24.0, "lowest_plasma_frequency_eV": 2.07, "highest_plasma_frequency_eV": 2.86, "resistivity_times_mean_free_path_along_best_axis_1e-16_ohm_m2": 18.2, "resistivity_times_mean_free_path_along_worst_axis_1e-16_ohm_m2": 31.0}, "ground_state": {"method": "r²SCAN", "program": "dft", "energy_above_hull_meV_per_atom": 4, "magnetic_order": "antiferromagnetic"}, "notes_on_the_results": {"notes": ["The plasma frequency is 2.86 eV along a, 2.38 along b and 2.07 along c, with a root mean square of 2.46. On their own k-mesh, these sums have 0.71 states per eV and atom at the Fermi level.", "The resistivity times λ is 18.2 × 10⁻¹⁶ Ω m² along a, 26.4 along b and 31.0 along c, with a harmonic mean of 24.0."]}, "run_times": {"this_property": ["r²SCAN single point with band energies, 24 runs (18 atoms, 240 k-points, spin-polarised): from 50 s (bands at 38 k-points) to 3.4 min (bands at 443 k-points) on 16 vCPUs (AMD EPYC), summing to 62 min.", "BoltzTraP2, band interpolation and Boltzmann transport, 5 runs (18 atoms, 16 bands): from 4 s (38 irreducible k-points) to 16 s (1,586 irreducible k-points) on 4 vCPUs, summing to 35 s.", "BoltzTraP2, band interpolation and Boltzmann transport (18 atoms, 16 bands, 4,426 irreducible k-points): 70 s on 32 vCPUs (AMD EPYC).", "Together these used 17 vCPU-hours."]}}